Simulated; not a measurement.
{"formula": "TmAgSe2", "space_group": "P2_12_12_1", "property": "point defect", "of": {"defect": "Tm on Ag's site"}, "method": {"name": "HSE06 supercell at one k-point, with the atoms held where r²SCAN left them after a search in PBEsol, and corrected for its size, with the 4f electrons of Tm held in the core, as many as Tm³⁺ has", "program": "VASP 6.6.1, with our DFT code for the band gap and the permittivities, and pydefect 0.10.1 for the correction", "known_error": "This sort of defect wasn't checked systematically, but donors' levels deeper than 0.1 eV were 0.3 eV from measured ones on average, and anion vacancies' 0.5 eV; any level at which the 4f shell of Tm gains or loses an electron is missing, and so is any charge that needs one."}, "notes": ["Charges from +2 to −2 were calculated, in a supercell of 64 atoms whose images lie 10.8 Å apart. There, at one mean-value k-point, away from Γ, VASP relaxed 20 defect structures with PBEsol, and then, with r²SCAN, the best at each charge that the defect held. A relaxation stops, often at its first step in the second functional, once it is predicted to gain under 4 meV more in the first or 8 meV in the second, and that gain is counted. One that runs out of steps may have up to 50 meV left. The size correction (after Kumagai and Oba) uses a static permittivity of 14.7 to 17.6 by axis.", "Only the nearest neighbours are listed, so longer bonds may be left out.", "The remaining notes are on the crystal's structure and ground state.", "Tm is calculated as trivalent, with its 4f electrons held in the core, so their moment and levels are left out. Its PAW file is pslibrary's, regenerated with an added f projector that was set by agreement with VASP.", "Tm's empty 4f level may really lie below the conduction band, and narrow the gap.", "r²SCAN puts Cu's and Ag's filled d levels too high, so such a compound's gap is typically 0.6 to 1.1 eV too narrow, and can close."], "caution": "Some of these results are doubtful; see the notes after them.", "values": {"host_band_gap_eV": 2.05, "stable_charges": [2, 1, 0], "further_charges_may_be_stable": true, "transition_levels": [{"charges": "+2/+1", "above_valence_band_eV": 1.69, "below_conduction_band_eV": 0.37}, {"charges": "+1/0", "above_valence_band_eV": null, "below_conduction_band_eV": null}]}, "structure": {"cell": {"a": 4.169, "b": 6.803, "c": 13.614}, "sites": [["Ag", "4a", 0.0122, 0.208, 0.3761], ["Tm", "4a", 0.2275, 0.7098, 0.3715], ["Se", "4a", 0.2271, 0.585, 0.7258], ["Se", "4a", 0.2324, 0.9846, 0.5276]], "relaxed_in": "r²SCAN", "starting_structure": "a calculated one from the Materials Project"}, "ground_state": {"method": "r²SCAN", "program": "our DFT code", "energy_above_hull_meV_per_atom": 5, "magnetic_order_without_4f_moments": "none"}, "notes_on_the_results": {"notes": ["VASP then ran HSE06 on five of the defect's structures and on the perfect cell, with the atoms held. Those are the states that were stable in r²SCAN or might become so, and the hybrid hasn't tested any other charge. The valence-band top is the perfect cell's highest level, moved by r²SCAN's step from its k-point to the true top, and the gap of 2.1 eV is HSE06's by our DFT code. The 4f electrons of Tm are held in the core, so any band edge, level or trapping that they would bring is left out.", "As the Fermi level rises through the gap, the defect's charge goes from +2 to +1, then 0. (+2/+1) lies 1.69 eV above the valence-band top and 0.37 eV below the conduction-band bottom. (+1/0) isn't settled: at a charge of 0, a further electron may well be held like the one before it, but this method can't show by how much. It isn't known whether the defect can turn negative.", "Counting from the valence-band top, the study from r²SCAN's energies, in the same gap, has (+2/+1) at 1.58 eV; (+1/0) not settled. That study's energy at a charge of +1 isn't plain r²SCAN's, whose self-interaction tends to spread a carrier. The trapped electron's energy is taken from its orbital, as calculated in the same structure without that carrier. Not all of that study's levels are settled.", "At a charge of +2, it has 6 Se at 2.69 to 3.23 Å, where Ag had 4 Se at 2.70 to 2.73 Å, and lies 1.0 Å off the site. At a charge of +1, with one unpaired electron and 58% of the atoms' spin on two Tm, it has 6 Se at 2.74 to 3.06 Å, where Ag had 4 Se at 2.70 to 2.73 Å, and lies 0.9 Å off the site.", "With self-interaction taken out, the study in r²SCAN traps an electron 0.47 eV from the conduction-band bottom, at a charge of +1. Methods can differ by half an eV or more on such a carrier, even on one structure.", "These further numbers aren't settled. By HSE06's own states, at +2, +1, 0 and −1, (+1/0) lies 0.09 eV inside the conduction band.", "The remaining notes are on the crystal's structure and ground state.", "The crystal lies 5 meV per atom above another structure of this formula, one built by analogy with a form of TmAgTe₂, in space group P-42_1m."]}, "run_times": {"this_property": ["Our DFT code, r²SCAN single point (16 atoms, 24 k-points): 23 s on 4 vCPUs (AMD EPYC).", "Our DFT code, HSE06 single point with band energies (16 atoms, 24 k-points, bands at 2 k-points): 3.6 min on 16 vCPUs (AMD EPYC).", "Our DFT code, r²SCAN single point with band energies (16 atoms, 64 k-points, bands at 4 k-points): 29 s on 4 vCPUs (AMD EPYC).", "Our DFT code, r²SCAN DFPT Γ-point phonons, permittivity and Born charges with their ground state (16 atoms, 48 k-points, 960-point k-mesh for the field's response in a reduced basis): 4.7 min on one H100 GPU.", "pydefect, finite-size charge corrections, 28 runs: 1 to 3 s each on 4 vCPUs, summing to 75 s.", "Its runs, timed or not, include those on the perfect crystal, and the semilocal search for the defect's structures."]}}